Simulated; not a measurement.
{"formula": "MnAl2SeS3", "space_group": "P1", "property": "infrared spectrum", "method": {"name": "r²SCAN, from the harmonic vibrations at Γ and the Born charges, with those charges from Berry phases, and with the electronic permittivity in HSE06", "program": "dft", "known_error": "In our tests of r²SCAN on 200 measured infrared and Raman lines of 41 crystals, half of the frequencies were within 1.6% and nine in ten within 7%, soft ones worst, but no intensity was compared with a measurement; none of those tests was on a magnet."}, "notes": ["In our tests HSE06's electronic permittivity was 5% below the measured one in MnO, and 7 to 25% below PBEsol+U's in four oxides.", "By symmetry, the optical modes are 18A, seen in both Raman and infrared spectra.", "Only a few kinds of bond are examined in naming a mode's motion, so it may also stretch others.", "The lines are at their harmonic, transverse frequencies. Stability away from Γ wasn't calculated. Intensities are areas, averaged over directions and for a mole of the formula as it's written. A relative one has the largest as 100. Only the main shares of the kinetic energy are given.", "The remaining notes are on the crystal's structure and ground state.", "r²SCAN can choose the wrong magnetic order, or give one to a crystal that really has none."], "caution": "The crystal's structure or ground state is in some doubt; see the notes after the results.", "values": {"infrared_active_lines": 18, "strongest_line_cm-1": 431, "its_intensity_km_per_mol": 654, "total_intensity_km_per_mol": 2783, "highest_polar_longitudinal_frequency_cm-1": 493, "lines": [{"frequency_cm-1": 96, "symmetry": "A", "relative_intensity": 1, "raman_active": true, "kinetic_energy": "Se 38%, Mn 29%, S 26%"}, {"frequency_cm-1": 112, "symmetry": "A", "relative_intensity": 2, "raman_active": true, "kinetic_energy": "S 49%, Mn 29%"}, {"frequency_cm-1": 123, "symmetry": "A", "relative_intensity": 0, "raman_active": true, "kinetic_energy": "Mn 53%, Al 16%, Se 16%"}, {"frequency_cm-1": 162, "symmetry": "A", "relative_intensity": 3, "raman_active": true, "kinetic_energy": "S 34%, Al 30%, Se 27%"}, {"frequency_cm-1": 168, "symmetry": "A", "relative_intensity": 3, "raman_active": true, "kinetic_energy": "S 45%, Se 25%, Al 20%"}, {"frequency_cm-1": 186, "symmetry": "A", "relative_intensity": 4, "raman_active": true, "kinetic_energy": "S 63%, Al 30%"}, {"frequency_cm-1": 201, "symmetry": "A", "relative_intensity": 5, "raman_active": true, "kinetic_energy": "S 70%"}, {"frequency_cm-1": 217, "symmetry": "A", "relative_intensity": 14, "raman_active": true, "kinetic_energy": "Se 39%, Mn 32%, S 27%"}, {"frequency_cm-1": 276, "symmetry": "A", "relative_intensity": 16, "raman_active": true, "kinetic_energy": "S 54%, Mn 34%"}, {"frequency_cm-1": 282, "symmetry": "A", "relative_intensity": 6, "raman_active": true, "kinetic_energy": "S 67%, Mn 16%"}, {"frequency_cm-1": 305, "symmetry": "A", "relative_intensity": 6, "raman_active": true, "kinetic_energy": "S 71%"}, {"frequency_cm-1": 308, "symmetry": "A", "relative_intensity": 33, "raman_active": true, "kinetic_energy": "S 42%, Al 33%, Se 20%", "motion": "stretches Al–Se"}, {"frequency_cm-1": 385, "symmetry": "A", "relative_intensity": 28, "raman_active": true, "kinetic_energy": "Al 72%, S 23%", "motion": "stretches Al–Se and Al–S"}, {"frequency_cm-1": 391, "symmetry": "A", "relative_intensity": 59, "raman_active": true, "kinetic_energy": "S 57%, Al 40%", "motion": "stretches Al–S"}, {"frequency_cm-1": 420, "symmetry": "A", "relative_intensity": 61, "raman_active": true, "kinetic_energy": "Al 57%, S 43%", "motion": "stretches Al–S"}, {"frequency_cm-1": 427, "symmetry": "A", "relative_intensity": 18, "raman_active": true, "kinetic_energy": "Al 69%, S 31%", "motion": "stretches Al–S"}, {"frequency_cm-1": 431, "symmetry": "A", "relative_intensity": 100, "raman_active": true, "kinetic_energy": "Al 54%, S 45%", "motion": "stretches Al–S"}, {"frequency_cm-1": 436, "symmetry": "A", "relative_intensity": 67, "raman_active": true, "kinetic_energy": "Al 63%, S 37%", "motion": "stretches Al–S"}]}, "structure": {"cell": {"a": 5.494, "b": 5.559, "c": 6.439, "alpha": 114.6, "beta": 114.72, "gamma": 90.59}, "sites": [["Mn", "1a", 0, 0, 0], ["Al", "1a", 0.2317, 0.7437, 0.4864], ["Al", "1a", 0.4859, 0.5074, 0.9936], ["Se", "1a", 0.5993, 0.1332, 0.7198], ["S", "1a", 0.1279, 0.6185, 0.7367], ["S", "1a", 0.3711, 0.4015, 0.2495], ["S", "1a", 0.8603, 0.8577, 0.2496]], "relaxed_in": "r²SCAN", "starting_structure": "a calculated one from the Open Quantum Materials Database"}, "ground_state": {"method": "r²SCAN", "program": "dft", "energy_above_hull_meV_per_atom": 4, "magnetic_order": "antiferromagnetic"}, "notes_on_the_results": {"notes": ["The Born charges, as means over directions and each element's atoms, are 1.92 for Mn, 2.58 for Al, −1.58 for Se and −1.83 for S. A line's dipole needn't follow from the mean Born charges, since their principal values run from −2.07 to −0.83 for Se and from −2.42 to −1.03 for S.", "The remaining notes are on the crystal's structure and ground state.", "Without a U, the gap in r²SCAN of a compound with moments on an open d shell can be several times too narrow."]}, "run_times": {"this_property": ["r²SCAN finite-difference Γ-point phonons with their ground state (14 atoms, 60 k-points, spin-polarised): 11 min on 16 vCPUs (Intel Xeon).", "r²SCAN single point with Berry-phase polarisation, 43 runs (14 atoms, 90 k-points, spin-polarised): 10 to 66 s each on 16 vCPUs, summing to 19 min.", "HSE06 single point (14 atoms, 18 k-points, spin-polarised): 38 s on 16 vCPUs (Intel Xeon).", "HSE06 DFPT permittivity and Born charges with their ground state (14 atoms, 18 k-points, further k-points of its own for the field's response, spin-polarised): 8.8 min on 32 vCPUs (Intel Xeon).", "Together these used 13 vCPU-hours."]}}